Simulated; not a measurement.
{"formula": "La2MoO6", "space_group": "I-42m", "property": "effective masses", "method": {"name": "r²SCAN without spin–orbit coupling or phonons, as the bare bands' conductivity masses, averaged over each edge's carriers at 300 K", "program": "The DFT code and BoltzTraP2 26.3.1", "known_error": "We have no test on bands as narrow as its electrons', whose masses depend strongly on the functional, and whose real carriers often hop as small polarons, while in our tests the holes' masses of nine semiconductors were 13% off HSE06's."}, "notes": ["A carrier's mass is the harmonic mean over directions.", "The distance to the next band is the least at one k-point, among the states within 0.1 eV of the edge.", "Values are capped at 50 mₑ. A heavier mass is only rough, and the interpolation's noise can make it far too light.", "Coordinates of k are in the reciprocal axes of the conventional cell.", "The remaining notes are on the crystal's structure and ground state.", "A real form can lie above another if it is made at high pressure or temperature. DFT can also misrank two forms, as r²SCAN puts rutile above anatase, and hcp Co above bcc.", "In a wide-gap oxide of Ti, V, Nb, Ta, Mo or W, the gap in r²SCAN is typically 0 to 15% below the measured edge of absorption, by our tests."], "caution": "Some of these results are doubtful; see the notes after them.", "values": {"electron_mass_mₑ": 4.7, "electron_masses_by_direction_mₑ": {"in the ab plane": 3.7, "along c": 11}, "electron_density_of_states_mass_mₑ": 9.2, "effective_density_of_conduction_states_at_300_K_per_cm3": 7e+20, "conduction_bottom_at": "zone-boundary point k = (0, 0, 1)", "distance_to_the_next_conduction_band_eV": 0.01, "hole_mass_mₑ": 2.6, "hole_masses_by_direction_mₑ": {"in the ab plane": 1.7, "along c": "over 50"}, "hole_density_of_states_mass_mₑ": 9.4, "effective_density_of_valence_states_at_300_K_per_cm3": 7.2e+20, "valence_top_at": "near k = (0.27, 0.27, 0)", "distance_to_the_next_valence_band_eV": 0.04}, "structure": {"cell": {"a": 4.288, "c": 16.214}, "sites": [["La", "4e", 0, 0, 0.3202], ["Mo", "2a", 0, 0, 0], ["O", "4d", 0, 0.5, 0.25], ["O", "8i", 0.231, 0.231, 0.0662]], "relaxed_in": "r²SCAN", "starting_structure": "a calculated one from the Materials Project"}, "ground_state": {"method": "r²SCAN", "program": "dft", "energy_above_hull_meV_per_atom": 84, "magnetic_order": "none"}, "notes_on_the_results": {"notes": ["Holes, whose edge lies at a point near k = (0.27, 0.27, 0): 1.74 mₑ in the ab plane and 80 along c, with a harmonic mean of 2.58. Their density-of-states mass, with all bands and valleys, is 9.39 mₑ. At the edge's own wavevector, the next band lies 0.46 eV lower. Among the states within 0.1 eV of the edge, that vertical distance falls to about 0.04 eV.", "HSE06 puts the conduction bottom near k = (0.48, 0, 0.72), so the electrons' masses may differ from these.", "The remaining notes are on the crystal's structure and ground state.", "The crystal lies 84 meV per atom above another structure of this formula, one from the Materials Project in space group I4_1/acd."]}, "run_times": {"this_property": ["r²SCAN single point with band energies, 2 runs (9 atoms, 64 k-points): 7 s (bands at 1 k-point) and 13 s (bands at 48 k-points) on 4 vCPUs (Intel Xeon).", "r²SCAN single point with band energies, 4 runs (9 atoms, 64 k-points): from 13 s (bands at 254 k-points) to 17 s (bands at 320 k-points) on 16 vCPUs, summing to 58 s.", "BoltzTraP2, band interpolation and Boltzmann transport (9 atoms, 5 bands, 532 irreducible k-points): 6 s on 4 vCPUs (AMD EPYC).", "Together these used 17 vCPU-minutes."]}}